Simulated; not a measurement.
{"formula": "NaIO4", "space_group": "I4_1/a", "property": "the electronic and static permittivities, Born charges and optical vibrations at Γ", "method": {"name": "the dielectric response, starting from the crystal as relaxed in PBE+D3", "program": "our DFT code", "run_in": "PBE+D3", "as_run": ["Our DFT code calculated the response to a field and the vibrations at Γ by perturbation theory in PBE+D3, for the relaxed crystal."], "by_quantity": ["birefringence: PBE+D3, of the electrons alone, at long wavelengths; in size", "refractive index: PBE+D3, of the electrons alone, at long wavelengths"], "in_general": "Perturbation theory gives the electronic permittivity and, except in most magnets, the Born charges. Where it can't take the ground state's functional, another stands in. Harmonic vibrations give the ions' part. Against measurements, r²SCAN's electronic permittivity was typically 5% off (HSE06's 2%), at worst 31% high or 66% low, and the top frequency 3%. Across 120 crystals, r²SCAN's static permittivity was typically 4% off below 20, and 21% above. Our DFT code gives the electrons' response and force constants. A repeat uses VASP. Our own scripts take slopes where runs give only forces or Berry phases, impose symmetry and sum rules, find the modes, and apply Gonze and Lee's formulas."}, "notes": ["Our DFT code calculated the response to a field and the vibrations at Γ by perturbation theory in PBE+D3, for the relaxed crystal."], "values": {"electronic_permittivity": 3.25, "static_permittivity": 8.7, "refractive_index": 1.803, "birefringence": 0.06, "lowest_optical_vibration_at_Γ_in_cm⁻¹": 90, "highest_vibration_at_Γ_without_the_longitudinal_shift_in_cm⁻¹": 807, "highest_vibration_at_Γ_with_the_longitudinal_shift_in_cm⁻¹": 829}, "structure": {"origin_choice": 2, "cell": {"a": 5.343, "c": 11.948}, "sites": [["Na", "4a", 0, 0.25, 0.125], ["I", "4b", 0, 0.25, 0.625], ["O", "16f", 0.1527, 0.0116, 0.7065]], "relaxed_in": "PBE+D3", "starting_structure": "a measured one from the Crystallography Open Database"}, "notes_on_the_results": {"notes": ["Electronic permittivity ε∞, with the ions held: 3.18 in the plane of a and b and 3.40 along c, with a mean of 3.25. Well below the gap and above the vibrations, the mean gives a refractive index of 1.803, and the birefringence is 0.060, with the higher index for a field along c.", "Born charges in e, as means over directions: Na +1.31, I +3.73 (principal values +3.36, +3.36 and +4.46), O −1.26 (principal values −1.75, −1.07 and −0.96).", "Static permittivity, with the ions free and the cell held: 8.59 in the plane of a and b and 8.98 along c, with a mean of 8.72. Of the 5.47 that the ions add to the mean, 2.08 comes from the vibration at 117 cm⁻¹ (kinetic energy 82% O and 18% Na), 1.12 from that at 212 cm⁻¹ (85% O and 14% I) and 0.80 from that at 158 cm⁻¹ (71% Na and 21% O). The polar vibrations' mean frequency, weighted by what each adds and taken over inverse squares, is 147 cm⁻¹.", "Optical vibrations at Γ, without the longitudinal shift, run from 90 to 807 cm⁻¹, and number 33. The lowest one's kinetic energy is 71% I, 17% O and 12% Na, and the highest one's 84% O and 16% I. With the field that a long polar wave brings, the highest frequency in any direction is 829 cm⁻¹."]}, "run_times": {"this_calculation": ["Our DFT code, PBE+D3 DFPT Γ-point phonons, permittivity and Born charges with their ground state (12 atoms, 75 k-points, 144-point k-mesh for the field's response in a reduced basis): 3.4 min on 16 vCPUs (Intel Xeon)."]}}